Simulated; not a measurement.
{"material": "amorphous Al₄₇Hf₂₀Zr₁₉Si₁₄ oxide", "nominal_atomic_percent": {"Al": 17.0, "Hf": 7.23, "O": 63.83, "Si": 5.06, "Zr": 6.87}, "how_its_cells_were_made": "The learned potential PET-MAD-S 1.6 cooled 6 melts of about 100 atoms (starting temperature 3100 to 3500 K) at 67 to 77 K/ps, with its pressure corrected to DFT's, to 45% of their starting temperature, and then to 300 K in a few ps. VASP, in r²SCAN+rVV10 without spin, then relaxed each glass's atoms and volume at 0 K. Springs kept the hot anions from pairing. So fast a quench leaves more disorder than a real glass has, and the composition may really crystallise or unmix.", "cell": "Number 4 of 6. One cell's values scatter about the glass's.", "atoms_in_the_cell": {"Al": 18, "Hf": 8, "O": 65, "Si": 5, "Zr": 6}, "structure": {"method": "A learned potential's quench, last relaxed in r²SCAN+rVV10 by our DFT code.", "cubic_cell_side_angstrom": 10.574, "positions_angstrom": {"Al": [[3.62, 3.0, 9.3], [9.41, 0.34, 0.92], [4.41, 6.17, 8.61], [1.54, 5.34, 9.6], [7.79, 6.08, 8.92], [8.68, 6.92, 2.65], [6.25, 4.44, 10.33], [1.33, 9.77, 2.64], [2.49, 1.79, 3.12], [6.12, 7.3, 0.81], [3.52, 0.47, 0.57], [6.72, 9.22, 5.6], [5.0, 8.85, 9.41], [8.19, 2.53, 8.39], [1.5, 7.3, 7.57], [8.41, 5.52, 4.98], [0.96, 5.77, 1.66], [9.45, 8.22, 5.78]], "Hf": [[1.88, 6.57, 4.62], [5.12, 1.09, 7.43], [3.05, 7.9, 1.07], [0.92, 2.53, 0.06], [10.48, 7.93, 10.31], [6.15, 9.59, 2.39], [7.98, 9.46, 8.76], [6.59, 1.41, 0.22]], "O": [[8.71, 7.55, 9.18], [4.67, 2.19, 5.41], [1.01, 8.76, 8.56], [3.44, 5.23, 4.36], [8.39, 5.23, 3.05], [8.92, 2.63, 3.0], [1.62, 6.74, 0.17], [6.2, 6.18, 8.2], [9.69, 4.37, 5.26], [7.31, 7.8, 2.1], [4.84, 8.13, 2.0], [1.97, 8.03, 3.19], [4.47, 4.93, 6.91], [3.74, 3.08, 2.79], [1.03, 0.76, 9.45], [9.34, 9.56, 10.44], [6.49, 8.83, 10.43], [10.18, 10.49, 2.47], [7.45, 9.65, 4.03], [4.63, 4.48, 9.61], [10.01, 9.73, 5.07], [10.14, 1.59, 4.99], [6.77, 1.89, 3.81], [3.87, 10.21, 6.78], [4.58, 7.11, 10.3], [4.93, 0.01, 3.7], [2.89, 5.67, 1.9], [10.04, 6.92, 1.52], [5.43, 5.04, 2.48], [6.86, 4.64, 4.99], [6.36, 0.37, 5.88], [0.29, 7.2, 6.17], [7.74, 0.35, 1.67], [3.52, 2.41, 7.61], [8.82, 7.19, 4.46], [7.82, 1.04, 9.28], [5.28, 8.29, 5.51], [1.25, 9.01, 0.98], [3.59, 9.5, 10.3], [0.21, 6.11, 8.65], [5.2, 0.41, 1.15], [7.05, 5.95, 0.11], [5.18, 1.86, 9.41], [2.98, 2.06, 0.1], [1.11, 2.49, 2.17], [9.79, 3.03, 7.95], [6.81, 2.54, 7.23], [5.99, 10.01, 8.35], [1.67, 0.19, 4.18], [7.53, 4.13, 9.06], [1.22, 0.29, 6.82], [7.96, 8.64, 6.7], [1.9, 2.72, 4.63], [2.65, 0.31, 2.06], [2.64, 6.24, 8.48], [9.65, 1.93, 0.35], [0.59, 4.54, 0.45], [1.59, 4.96, 6.22], [9.59, 10.26, 7.89], [8.38, 5.6, 7.0], [0.73, 5.36, 3.38], [2.69, 7.8, 6.16], [4.41, 7.96, 7.98], [6.65, 3.23, 0.97], [1.92, 3.71, 9.1]], "Si": [[0.59, 10.38, 8.25], [5.59, 1.13, 4.62], [3.87, 4.71, 2.82], [4.08, 8.63, 6.53], [0.57, 0.32, 5.36]], "Zr": [[8.73, 0.69, 3.73], [0.08, 3.36, 3.75], [6.4, 4.52, 6.95], [10.33, 4.71, 7.15], [3.14, 3.63, 6.0], [7.01, 3.81, 2.99]]}}, "density": {"method": "The volume that VASP's r²SCAN+rVV10 gave after the learned potential's quench.", "known_error": "It was 4% from the measured density (root mean square) in 45 oxide glasses and dense films.", "g_per_cm3": 5.11}, "thermal_conductivity": {"method": "Calculated by the harmonic theory of Allen and Feldman, in r²SCAN+rVV10 without spin, by our plane-wave PAW DFT code. That relaxed the cell's atoms again at its volume, to 0.003 eV/Å, and found its force constants by perturbation theory, at 500 eV and Γ. They were interpolated to 4×4×4 wavevectors, with the long-ranged forces of the Born charges. A mode's diffusivity sums its couplings to the others by the heat flux, and we gave that sum's delta function a Gaussian's standard deviation of 1.3 meV, which is four spacings of the lower half of the modes. The modes have Bose–Einstein statistics, and the structure is frozen at every temperature. Anharmonicity, the long free paths of sound waves, any electrons' heat and a film's interfaces are left out.", "known_error": "It usually reads low, and it failed its check on films. For about 55 bulk oxide glasses at room temperature, it gave a median 0.8 of the measured value, and 0.65 to 1.1 for eight in ten. About a quarter of those were measured as diffusivities, which we multiplied by our own heat capacities. For 19 oxide and nitride films the median was 0.8 too, but that range was 0.5 to 1.6, and it predicted the changes between one laboratory's films no better than assuming none. In–Zn and In–Ga–Zn oxides read 0.45 to 0.75, and no oxide of Hf or Zr could be checked. Other temperatures are nearly unchecked, and the cold values can be much lower still, as Si₃N₄'s was at 100 K.", "at_300_k_w_per_m_k": 0.912, "along_x_y_and_z_at_300_k_w_per_m_k": [0.95, 0.871, 0.915], "by_temperature_w_per_m_k": {"100 K": 0.386, "150 K": 0.575, "200 K": 0.721, "250 K": 0.831, "300 K": 0.912, "400 K": 1.02, "500 K": 1.08, "600 K": 1.12}}, "dielectric_response": {"method": "Perturbation theory in r²SCAN+rVV10 by our DFT code, on a shifted 2×2×2 mesh, with the ions' part from the harmonic modes at Γ. One soft mode can dominate that part in a cell.", "known_error": "These weren't themselves checked against measurements. In 356 oxide cells both constants were a median 2% above those of a method in VASP, whose static constant erred by about 25% against measured oxides. That one was 1.6 to 1.8 times too high for five of nine films with much La or Zr, and only 0.4 to 0.6 of the four highest measured constants, those of Nb₂O₅, SrTa₂O₆, LaLuO₃ and a bismuth borate.", "electronic_dielectric_constant": 3.46, "static_dielectric_constant": 12.2, "mean_born_charges_e": {"Al": 2.9, "Hf": 4.8, "O": -2.1, "Si": 3.38, "Zr": 4.88}}, "run_times": ["r²SCAN+rVV10 relaxation, perturbation theory with a field and Allen–Feldman sums in our DFT code (102 atoms): 541 s on 16 vCPUs (AMD EPYC)."]}